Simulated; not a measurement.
{"formula": "Ag2PbOsCl8", "space_group": "P2/m", "property": "relaxed structure and formation energy", "method": {"name": "r²SCAN+rVV10", "program": "dft", "known_error": "On layered crystals in our tests, it missed measured formation enthalpies by 0.08 eV per atom and volumes by 1.9% on average. Its competing phases and elements may have used any of our builds. Put on one zero, their energies agreed within 0.13 meV per atom in nine of ten, but about one magnetic run in fifty ended in another state."}, "notes": ["The values with spin–orbit coupling rest on a further run, with no atom moved and the spins started along c. All the others leave it out. In our tests on four compounds of Pb, formation energies lay 0.12 eV per atom below measured enthalpies on average without the coupling, and 0.03 below with it.", "The hull is built from a list of measured and predicted phases of these elements, in the same method. Most of those were relaxed by a learned potential and then loosely by DFT, which in a few left the potential's cell as it was.", "In our tests the cohesive energies of 22 transition metals missed by 0.4 eV per atom on average, and a compound carries its elements' errors in proportion.", "Without spin–orbit coupling, which lowers free atoms of Tl, Pb, Bi and Po, the cohesive energy is too high.", "The states at the Fermi level are averaged over about 0.1 eV.", "A label such as Cl1 counts that element's sites, in the structure's order.", "The formation energy is relative to fcc Ag, fcc Pb, hcp Os and Cl₂ molecules.", "Our list of phases has no other structure of this formula, so none was compared.", "Without a U, r²SCAN+rVV10 can turn an insulating oxide or halide with moments into a metal.", "The magnetic orders were compared without spin–orbit coupling, which is strong on Os, and can change which is lowest.", "r²SCAN+rVV10 can give a metal moments that are too large, or that the real one lacks, and can choose the wrong order."], "values": {"formation_energy_eV_per_atom": -0.831, "energy_above_hull_meV_per_atom": 46, "cohesive_energy_eV_per_atom": 3.21, "band_gap_eV": 0.0, "states_at_fermi_level_per_eV_per_atom": 0.24, "unenhanced_sommerfeld_coefficient_mJ_per_K2_per_mol_of_atoms": 0.57, "density_g_per_cm3": 5.1, "volume_Å3_per_atom": 24.32, "magnetic_order": "antiferromagnetic", "kind_of_order_is_decided_in_this_method": true, "net_moment_μB_per_formula_unit": 0.0, "formation_energy_with_spin_orbit_eV_per_atom": -0.81, "band_gap_with_spin_orbit_eV": 0.0, "states_at_fermi_level_with_spin_orbit_per_eV_per_atom": 0.33, "dimensions_of_bonding": 2, "is_polar": false, "nearest_neighbours_Å": {"Os–Cl": 2.31, "Ag–Cl": 2.63, "Pb–Cl": 2.87}, "neighbours": {"Ag": "6 Cl (2 at 2.63, 2 at 2.74 and 2 at 2.86 Å) [AgCl₆ octahedron, angles 71 to 100°]", "Pb": "6 Cl (2 at 2.87 and 4 at 2.92 Å) [PbCl₆ octahedron, angles 69 to 111°]", "Os": "6 Cl (2 at 2.31 and 4 at 2.35 Å) [OsCl₆ octahedron]", "Cl1": "2 Ag at 2.63 Å and 1 Pb at 2.87 Å", "Cl2": "1 Os at 2.31 Å and 2 Ag at 2.74 Å", "Cl3": "1 Os at 2.35 Å, 1 Ag at 2.86 Å and 1 Pb at 2.92 Å"}, "shortest_distances_of_other_pairs_Å": {"Ag–Pb": 3.83, "Ag–Ag": 3.88, "Ag–Os": 3.93}, "lowest_mixture_of_other_formulas": [{"formula": "Ag2OsCl6", "space_group": "P-1", "share_of_atoms": 0.75, "formation_energy_eV_per_atom": -0.681, "structure_is_from": "our own calculations"}, {"formula": "PbCl2", "space_group": "Pnma", "share_of_atoms": 0.25, "formation_energy_eV_per_atom": -1.464, "structure_is_from": "the Materials Project"}], "energy_above_that_mixture_meV_per_atom": 46}, "structure": {"cell": {"a": 5.824, "b": 8.133, "c": 6.61, "beta": 111.2}, "sites": [["Ag", "2i", 0, 0.2388, 0], ["Pb", "1c", 0, 0, 0.5], ["Os", "1f", 0, 0.5, 0.5], ["Cl", "2m", 0.2832, 0, 0.2242], ["Cl", "2n", 0.2116, 0.5, 0.2636], ["Cl", "4o", 0.2615, 0.2959, 0.7134]], "relaxed_in": "r²SCAN+rVV10", "before_relaxation": {"source": "a calculated one from the Alexandria database", "space_group": "P-1", "cell": {"a": 6.302, "b": 6.973, "c": 8.112, "alpha": 90.41, "beta": 90.11, "gamma": 109.92}, "sites": [["Ag", "2i", 0.0031, 0.5017, 0.2419], ["Pb", "1a", 0, 0, 0], ["Os", "1b", 0, 0, 0.5], ["Cl", "2i", 0.1862, 0.7616, 0.4976], ["Cl", "2i", 0.2451, 0.1975, 0.2977], ["Cl", "2i", 0.2466, 0.1955, 0.7058], ["Cl", "2i", 0.2468, 0.7233, 0.9971]]}}, "notes_on_the_results": {"notes": ["DFT reaches this structure both by itself and after a learned potential has taken the relaxation's first steps. No distortion of lower symmetry was looked for, except any that an order of spins or orbitals brings, so the crystal may be unstable against one.", "The crystal's relaxation began in space group P-1 with 12 atoms in the primitive cell, and ended within 0.03 Å of the higher symmetry of space group P2/m.", "Through its 6 Cl, Ag shares edges with 2 Ag, 2 Pb and 2 Os. Through its 6 Cl, Pb shares edges with 4 Ag and 2 Os. Through its 6 Cl, Os shares edges with 4 Ag and 2 Pb.", "The strongest bonds, judged by their lengths, form layers, and the shortest contact between those is Cl–Cl at 3.44 Å."]}, "run_times": {"relaxation_and_ground_state": ["The learned potential PET-MAD, first guess at the structure, which DFT may not use (12 atoms): 16 s on 4 vCPUs (Intel Xeon).", "r²SCAN+rVV10 single point, 24 runs: from 5 s (12 atoms, 60 k-points, light settings) to 2.0 min (48 atoms, 20 k-points, spin-polarised, light settings) on 16 vCPUs, summing to 11 min.", "r²SCAN+rVV10 relaxation, 10 runs: from 15 s (12 atoms, 48 k-points, spin-polarised, 2 steps) to 3.5 min (24 atoms, 168 k-points, spin-polarised, 2 steps) on 16 vCPUs, summing to 15 min.", "r²SCAN+rVV10 single point with band energies (24 atoms, 168 k-points, bands at 136 k-points, spin-polarised): 2.5 min on 16 vCPUs (Intel Xeon).", "r²SCAN+rVV10 single point with density of states (24 atoms, 36 k-points, 288-point k-mesh for the density of states, spin-polarised): 64 s on 16 vCPUs (Intel Xeon).", "r²SCAN+rVV10+SOC single point with density of states (24 atoms, 36 k-points, 288-point k-mesh for the density of states): 6.3 min on 16 vCPUs (Intel Xeon).", "Together these used 9.5 vCPU-hours."]}}